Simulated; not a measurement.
{"material": "amorphous SiO₂/largely crystalline HfO₂ with an oxide layer of Gd, at 10.9×10¹⁴ cations/cm²", "family": "thinner and thicker dipole layers between amorphous silica and largely crystalline hafnia", "design": {"dopant": "Gd", "codopant": null, "share": 50, "cations": 12}, "added_cations_1e14_per_cm2": {"Gd": 10.88}, "method": "Learned potentials made this structure. NEP89 quenched the two films, and PET-MAD relaxed them, and then, with every mass set to 25 u, melted the middle of the stack at 5000 K, held it at 3200 K for 4.5 ps, cooled it to 1400 K in 9 ps and then to 100 K, and relaxed it. r²SCAN in VASP at 420 eV (PAW, Γ point, dipole correction) then relaxed it for up to 12 steps, towards 0.12 eV/Å. Atoms tagged 0 stayed where the potentials put them, and those tagged 2 moved as one body. A threshold shift is the vacuum step of a blank, which is the same stack with a layer of HfO₂, less this stack's. The learned potential is poor for open 4f shells, so it melted Y in place of Gd, and only the DFT relaxation tells the two apart. There Gd is trivalent, with its 4f electrons held in the core, so their levels are left out of the gap. Our DFT code has no PAW file of Eu, Gd or Yb with 4f in the core, so VASP calculated these cells. The undoped ones are our DFT code's. The blank's layer has as many cations as this one. What HSE06 adds to the blank is taken from a blank with eight. No cell was tested for whether bonds still join the silica to the hafnia.", "check_against_measurements": "At this dose the method failed its check. With La, Al and Y, mean shifts from the blank were 0.37 V off, where predicting no shift gives 0.29, though the three came out in the measured order. From the stack with no layer, which wasn't the check's zero, they were 0.20 V off. The measured values were interpolated or scaled from other doses, and the other elements and quantities are unchecked at this one. Measured with Gd alone, in other stacks: about −0.35 V from a cap of unknown dose, though +0.11 V without the gate's silicon overlayer (Caraveo-Frescas et al., Applied Physics Letters, 2012).", "limits": "There is no silicon channel, gate metal or fixed charge, and the layer was put at the interface by hand. The potentials have no explicit long-range electrostatics. PET-MAD's energies favour large dipoles more than r²SCAN's do, so it probably exaggerates differences between layers. The slab's free faces can set its gap. The melt's height is fixed by an assumed volume for each oxide, which the added thickness mostly repeats.", "note": "This is one small glass. Its step scatters from glass to glass by 0.6 to 1.2 V, depending on the layer, so only the mean of many is a prediction. A state's shares are of its weight inside VASP's PAW spheres, and another division would give other shares.", "zero_of_the_shifts": "The blank only adds HfO₂ to HfO₂, which should shift nothing, yet its vacuum step lies 0.41 ± 0.05 V from that of the stack with no layer, for an unknown cause. So the zero of these shifts is unsure by about that much, and those from the blank were mostly more negative than the measured ones.", "threshold_shift_of_all_cells_V": {"mean": -0.701, "standard_error": 0.078, "cells": 128, "mean_from_the_stack_with_no_layer": -0.291}, "r2SCAN": {"vacuum_step_hafnia_less_silica_eV": -1.687, "slab_gap_eV": 4.144, "highest_filled_state_shares": {"O": 0.87, "Si": 0.0, "Hf": 0.01, "Gd": 0.12}, "lowest_empty_state_shares": {"O": 0.14, "Si": 0.0, "Hf": 0.84, "Gd": 0.01}, "threshold_shift_V": 0.987, "largest_force_left_eV_per_angstrom": 0.18, "dopants": {"Gd": {"effective_coordination_number": 5.55, "oxygen_bond_angstrom": 2.297, "share_of_its_oxygens_on_Si": 0.6, "share_of_its_oxygens_on_Hf": 0.42}}, "Si_O_Si_bridges": 35, "oxygens_on_one_Si": 26, "O_O_bonds": 0}, "structure_from_the_learned_potentials": {"cell_angstrom": [10.5, 10.5, 31.0], "elements": "O O O O O O Si Si O Si Si O Si Si O O O Si O O O O O Si O Si O O O O O O Si O O Si Si Si O Si O O O O Si O O O Si O O Si Si Si O Si O O O Si O Si O O O Si O O O Si O O O Hf O Hf O O Hf O O O O O Hf Hf O O O O O O Hf O Hf O O O O Hf O O O O O O Hf Hf Hf Hf O O Hf O O O Hf Hf O O O Hf O O O Hf Hf Hf O Hf O O O Hf Hf O O Hf O O O O O Hf O Gd O Gd Gd Gd Gd Gd O O Gd O Gd O O O Gd O O Gd Gd O O O O O O O Gd O", "tags": "010010110101110000001111100001100101110110010101000011100010001111111111211221122212122212112112111122211112121122222122212122222121121112112111111111111111111111111111111111", "positions_angstrom": [[6.141, 8.973, 7.698], [9.899, 4.249, 18.193], [9.391, 1.949, 9.458], [10.166, 5.298, 6.652], [1.037, 7.894, 10.373], [6.963, 2.756, 8.811], [8.318, 3.219, 9.631], [1.958, 1.056, 18.967], [1.742, 6.793, 5.88], [4.219, 0.037, 10.732], [8.683, 5.002, 7.258], [8.746, 0.421, 11.512], [0.731, 5.191, 18.573], [2.048, 3.223, 13.237], [5.403, 3.307, 6.853], [3.148, 7.397, 8.057], [1.824, 9.548, 8.381], [3.17, 6.574, 6.652], [3.683, 3.306, 8.831], [4.172, 9.455, 9.447], [5.667, 8.112, 12.455], [1.623, 4.591, 14.052], [10.202, 9.081, 12.483], [3.653, 3.0, 10.47], [5.647, 0.367, 11.342], [0.199, 6.823, 6.402], [8.494, 9.266, 6.974], [4.538, 7.1, 5.924], [6.724, 8.22, 5.403], [2.56, 3.401, 11.661], [8.945, 4.51, 13.643], [7.877, 6.436, 7.037], [0.592, 8.653, 8.968], [3.849, 5.944, 10.697], [10.077, 9.801, 9.452], [9.019, 0.446, 9.902], [0.448, 7.767, 11.889], [8.635, 9.528, 12.322], [7.638, 0.006, 9.212], [6.958, 7.314, 11.972], [3.47, 1.403, 10.357], [3.407, 5.007, 6.904], [8.854, 4.558, 8.832], [5.093, 3.717, 10.956], [5.357, 8.448, 6.341], [7.801, 6.791, 13.308], [4.016, 9.436, 6.683], [5.703, 4.814, 14.03], [8.147, 7.855, 6.192], [7.968, 3.675, 6.573], [6.979, 1.038, 6.865], [7.304, 10.127, 7.686], [4.879, 5.955, 14.772], [5.245, 5.278, 10.361], [10.066, 6.417, 11.968], [4.506, 4.257, 7.819], [0.11, 7.644, 7.804], [5.345, 5.358, 8.733], [7.852, 9.576, 13.727], [3.329, 9.028, 8.132], [9.567, 7.525, 5.424], [6.842, 2.643, 7.201], [7.984, 3.457, 11.151], [0.552, 1.566, 18.368], [3.374, 9.842, 11.986], [10.46, 1.87, 14.728], [3.833, 6.805, 13.863], [3.104, 2.446, 14.202], [6.529, 6.039, 11.055], [9.276, 6.03, 13.331], [1.685, 7.768, 12.937], [10.081, 6.612, 14.627], [10.365, 3.464, 25.595], [1.304, 3.136, 21.424], [0.674, 6.65, 19.318], [10.363, 10.155, 24.07], [5.114, 9.036, 23.783], [6.668, 9.803, 16.317], [5.171, 0.879, 21.332], [5.113, 6.314, 23.583], [5.114, 3.785, 23.773], [6.862, 3.465, 25.593], [3.886, 8.36, 18.118], [8.613, 9.04, 23.777], [5.051, 5.063, 21.118], [6.863, 4.903, 24.064], [10.366, 6.271, 25.535], [10.361, 1.021, 25.547], [8.455, 8.259, 20.414], [1.612, 9.035, 23.778], [10.346, 7.342, 21.815], [1.996, 8.155, 21.031], [1.613, 7.562, 25.167], [3.099, 4.803, 21.901], [5.705, 2.933, 18.69], [8.614, 3.79, 23.781], [2.97, 1.178, 17.695], [1.706, 9.913, 19.238], [5.054, 2.885, 20.706], [7.254, 1.226, 15.963], [5.121, 1.064, 23.586], [8.613, 6.317, 23.581], [3.36, 8.711, 25.597], [6.803, 5.352, 21.959], [5.17, 10.282, 19.614], [8.9, 2.31, 14.968], [3.643, 8.792, 20.086], [1.613, 2.316, 25.172], [8.704, 0.905, 21.421], [5.113, 7.564, 25.17], [10.044, 2.39, 20.884], [7.542, 3.406, 17.818], [10.366, 4.901, 24.064], [3.364, 6.268, 25.539], [1.618, 6.312, 23.581], [10.362, 8.712, 25.594], [3.363, 10.149, 24.069], [9.163, 2.256, 18.748], [6.863, 6.271, 25.538], [6.864, 8.713, 25.596], [8.614, 1.069, 23.586], [1.51, 6.214, 21.308], [1.615, 3.782, 23.777], [8.781, 5.43, 20.066], [3.365, 3.462, 25.594], [3.364, 4.901, 24.064], [8.613, 7.567, 25.166], [5.115, 2.317, 25.168], [3.366, 1.02, 25.538], [8.488, 6.615, 21.508], [1.61, 1.062, 23.589], [7.532, 1.851, 19.974], [3.721, 10.122, 21.791], [6.864, 10.155, 24.071], [7.871, 5.431, 18.35], [0.736, 2.71, 15.891], [4.304, 6.812, 20.317], [8.614, 2.317, 25.172], [3.764, 5.452, 15.909], [0.168, 4.794, 21.992], [6.868, 1.022, 25.546], [2.37, 1.794, 20.35], [6.036, 4.956, 19.298], [0.06, 8.91, 20.515], [3.985, 10.116, 14.82], [7.819, 7.771, 15.647], [5.682, 1.6, 17.143], [7.631, 9.34, 18.605], [5.628, 10.234, 13.377], [2.035, 10.001, 13.943], [9.904, 4.509, 15.72], [4.766, 6.366, 17.837], [6.414, 1.63, 14.197], [1.688, 8.755, 15.763], [0.281, 9.951, 17.004], [0.688, 2.207, 13.28], [2.867, 3.361, 16.22], [6.85, 7.231, 18.197], [0.186, 0.295, 14.977], [8.368, 5.795, 16.472], [7.038, 3.422, 13.033], [1.546, 4.424, 19.816], [9.334, 10.467, 19.683], [4.408, 10.148, 16.904], [3.608, 7.602, 11.867], [8.702, 0.892, 17.365], [6.898, 0.034, 21.925], [5.746, 6.955, 15.737], [10.302, 10.196, 21.973], [1.358, 5.282, 17.057], [4.204, 3.906, 17.94], [7.994, 8.38, 11.316], [1.906, 6.662, 15.013], [9.159, 8.634, 17.231]]}, "structure_after_r2SCAN": {"cell_angstrom": [10.5, 10.5, 31.0], "elements": "O O O O O O Si Si O Si Si O Si Si O O O Si O O O O O Si O Si O O O O O O Si O O Si Si Si O Si O O O O Si O O O Si O O Si Si Si O Si O O O Si O Si O O O Si O O O Si O O O Hf O Hf O O Hf O O O O O Hf Hf O O O O O O Hf O Hf O O O O Hf O O O O O O Hf Hf Hf Hf O O Hf O O O Hf Hf O O O Hf O O O Hf Hf Hf O Hf O O O Hf Hf O O Hf O O O O O Hf O Gd O Gd Gd Gd Gd Gd O O Gd O Gd O O O Gd O O Gd Gd O O O O O O O Gd O", "tags": "010010110101110000001111100001100101110110010101000011100010001111111111211221122212122212112112111122211112121122222122212122222121121112112111111111111111111111111111111111", "positions_angstrom": [[6.141, 8.973, 7.698], [10.062, 3.838, 18.038], [9.391, 1.949, 9.458], [10.166, 5.298, 6.652], [1.078, 7.873, 10.338], [6.963, 2.756, 8.811], [8.323, 3.218, 9.616], [2.144, 0.609, 18.851], [1.742, 6.793, 5.88], [4.241, 0.042, 10.686], [8.683, 5.002, 7.258], [8.77, 0.382, 11.522], [0.887, 4.762, 18.428], [2.023, 2.927, 13.132], [5.403, 3.307, 6.853], [3.148, 7.397, 8.057], [1.824, 9.548, 8.381], [3.17, 6.574, 6.652], [3.683, 3.306, 8.831], [4.172, 9.455, 9.447], [5.732, 7.963, 12.527], [1.598, 4.231, 14.039], [10.226, 8.969, 12.433], [3.645, 2.954, 10.439], [5.685, 0.39, 11.248], [0.199, 6.823, 6.402], [8.494, 9.266, 6.974], [4.538, 7.1, 5.924], [6.724, 8.22, 5.403], [2.519, 3.295, 11.608], [9.104, 4.307, 13.503], [7.877, 6.436, 7.037], [0.592, 8.653, 8.968], [3.812, 5.782, 10.667], [10.077, 9.801, 9.452], [9.022, 0.442, 9.903], [0.504, 7.679, 11.847], [8.679, 9.48, 12.331], [7.638, 0.006, 9.212], [7.013, 7.199, 11.96], [3.442, 1.361, 10.293], [3.407, 5.007, 6.904], [8.854, 4.558, 8.832], [5.098, 3.619, 10.926], [5.357, 8.448, 6.341], [7.916, 6.617, 13.226], [4.016, 9.436, 6.683], [5.842, 4.595, 13.844], [8.147, 7.855, 6.192], [7.968, 3.675, 6.573], [6.979, 1.038, 6.865], [7.304, 10.127, 7.686], [4.931, 5.645, 14.606], [5.25, 5.178, 10.356], [10.162, 6.302, 11.883], [4.506, 4.257, 7.819], [0.11, 7.644, 7.804], [5.345, 5.358, 8.733], [7.914, 9.597, 13.753], [3.329, 9.028, 8.132], [9.567, 7.525, 5.424], [6.842, 2.643, 7.201], [7.989, 3.47, 11.124], [0.746, 1.194, 18.293], [3.467, 9.805, 11.955], [10.452, 1.482, 14.573], [3.863, 6.488, 13.714], [3.097, 2.051, 14.002], [6.519, 6.008, 10.987], [9.384, 5.841, 13.229], [1.75, 7.666, 12.884], [10.172, 6.391, 14.55], [10.548, 2.899, 25.376], [1.489, 2.658, 21.25], [0.809, 6.221, 19.159], [10.546, 9.59, 23.851], [5.297, 8.472, 23.563], [6.793, 9.283, 16.266], [5.352, 0.349, 21.146], [5.296, 5.75, 23.364], [5.297, 3.22, 23.554], [7.045, 2.9, 25.373], [3.921, 7.81, 18.016], [8.796, 8.475, 23.558], [5.232, 4.543, 20.964], [7.046, 4.338, 23.844], [10.549, 5.706, 25.316], [10.544, 0.456, 25.328], [8.6, 7.794, 20.285], [1.796, 8.47, 23.559], [10.507, 6.811, 21.615], [2.141, 7.649, 20.861], [1.796, 6.998, 24.948], [3.266, 4.237, 21.71], [5.909, 2.448, 18.519], [8.798, 3.225, 23.562], [3.149, 0.77, 17.581], [1.873, 9.476, 19.109], [5.271, 2.352, 20.527], [7.437, 0.642, 15.75], [5.304, 0.499, 23.367], [8.797, 5.752, 23.361], [3.544, 8.146, 25.378], [6.997, 4.802, 21.775], [5.333, 9.716, 19.457], [8.914, 2.004, 14.728], [3.796, 8.252, 19.965], [1.797, 1.751, 24.952], [8.92, 0.366, 21.206], [5.296, 6.999, 24.95], [10.223, 1.883, 20.733], [7.721, 3.002, 17.767], [10.549, 4.336, 23.844], [3.547, 5.703, 25.32], [1.801, 5.747, 23.362], [10.545, 8.147, 25.375], [3.546, 9.584, 23.85], [9.339, 1.862, 18.596], [7.046, 5.706, 25.319], [7.047, 8.148, 25.376], [8.798, 0.504, 23.367], [1.681, 5.721, 21.147], [1.798, 3.218, 23.558], [8.941, 4.968, 19.914], [3.548, 2.897, 25.375], [3.548, 4.336, 23.845], [8.796, 7.002, 24.946], [5.298, 1.752, 24.949], [3.549, 0.455, 25.319], [8.643, 6.145, 21.343], [1.793, 0.498, 23.37], [7.737, 1.285, 19.769], [3.902, 9.597, 21.629], [7.047, 9.59, 23.852], [7.997, 4.996, 18.224], [0.78, 2.234, 15.761], [4.452, 6.306, 20.243], [8.797, 1.752, 24.953], [3.85, 5.035, 15.71], [0.349, 4.277, 21.801], [7.051, 0.457, 25.327], [2.597, 1.332, 20.234], [6.179, 4.495, 19.177], [0.225, 8.37, 20.289], [4.065, 9.864, 14.764], [7.898, 7.338, 15.614], [5.986, 1.047, 17.089], [7.692, 8.932, 18.539], [5.61, 10.127, 13.26], [2.117, 9.887, 13.866], [10.082, 4.154, 15.553], [4.882, 5.856, 17.674], [6.377, 1.415, 14.268], [1.858, 8.533, 15.698], [0.349, 9.637, 16.928], [0.704, 1.855, 13.142], [2.96, 2.95, 16.081], [6.972, 6.779, 18.049], [0.101, -0.096, 14.82], [8.422, 5.311, 16.329], [7.225, 3.116, 13.066], [1.718, 3.979, 19.641], [9.563, 9.955, 19.464], [4.531, 9.636, 16.83], [3.684, 7.505, 11.781], [8.909, 0.571, 17.154], [7.083, -0.481, 21.716], [5.754, 6.629, 15.622], [10.463, 9.633, 21.774], [1.535, 4.873, 16.927], [4.443, 3.427, 17.71], [7.989, 8.346, 11.341], [2.0, 6.437, 14.962], [9.285, 8.211, 17.167]]}, "run_times": ["melt and quench of 2 cells with the learned potential PET-MAD, 64 runs (174 atoms): 2,160 to 6,438 s each on 4 vCPUs (AMD EPYC, Intel Xeon).", "r²SCAN relaxation in VASP, 128 runs (174 atoms): 1,332 to 7,507 s each on 16 vCPUs (AMD EPYC, Intel Xeon).", "HSE06 single point in VASP, 4 runs (174 atoms): 1,498 to 1,744 s each on 16 vCPUs (AMD EPYC)."]}